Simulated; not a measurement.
{"formula": "Sr2Ga3Al5", "space_group": "Ibam", "property": "electric field gradients and quadrupole couplings", "method": {"name": "r²SCAN", "program": "dft", "known_error": "In our tests on 74 crystals, 83 quadrupole couplings of various elements lay typically 10% from the measured ones, and within 25% four times in five, though small ones can be far off."}, "notes": ["The gradients are for atoms at rest. Vzz is the tensor's principal value of largest size. A coupling is the size of eQVzz/h, for the isotope's tabulated quadrupole moment Q (Stone, IAEA, INDC(NDS)-0833, 2021). A site's number counts its element's sites in the structure's order."], "caution": "Some of these results are doubtful; see the notes after them.", "values": {"sites": {"Sr": {"Vzz_1e21_V_per_m2": 1.77, "asymmetry": 0.06, "isotope": "87Sr", "quadrupole_coupling_size_MHz": 13.0, "highest_NQR_line_MHz": 2.17}, "Ga1": {"Vzz_1e21_V_per_m2": -6.95, "asymmetry": 0.03, "isotope": "69Ga", "quadrupole_coupling_size_MHz": 28.7, "highest_NQR_line_MHz": 14.4}, "Ga2": {"Vzz_1e21_V_per_m2": -2.15, "asymmetry": 0.16, "isotope": "69Ga", "quadrupole_coupling_size_MHz": 8.9, "highest_NQR_line_MHz": 4.47}, "Al1": {"Vzz_1e21_V_per_m2": -1.33, "asymmetry": 0.31, "Vzz_axis": "along a", "isotope": "27Al", "quadrupole_coupling_size_MHz": 4.7, "highest_NQR_line_MHz": 1.39}, "Al2": {"Vzz_1e21_V_per_m2": -1.75, "asymmetry": 0.1, "Vzz_axis": "along a", "isotope": "27Al", "quadrupole_coupling_size_MHz": 6.2, "highest_NQR_line_MHz": 1.85}, "Al3": {"Vzz_1e21_V_per_m2": -0.3, "asymmetry": 0.4, "Vzz_axis": "at 45° to its shortest bond (to Ga)", "isotope": "27Al", "quadrupole_coupling_size_MHz": 1.05, "highest_NQR_line_MHz": 0.307}}}, "structure": {"cell": {"a": 10.963, "b": 12.51, "c": 6.245}, "sites": [["Sr", "8j", 0.2422, 0.1251, 0], ["Ga", "4a", 0, 0, 0.25], ["Ga", "8j", 0.1387, 0.3804, 0], ["Al", "4b", 0.5, 0, 0.25], ["Al", "8g", 0, 0.2624, 0.25], ["Al", "8j", 0.128, 0.8718, 0]], "relaxed_in": "r²SCAN", "starting_structure": "a calculated one from the Alexandria database"}, "ground_state": {"method": "r²SCAN", "program": "dft", "energy_above_hull_meV_per_atom": 12, "magnetic_order": "none"}, "notes_on_the_results": {"notes": ["At Al3, a coarser mesh of k-points changes the gradient by 8%.", "By Löwdin's projections, Al1's p orbital along the axis of Vzz holds 0.73 electrons, and the two across it 0.62 each on average; Al2's p orbital along the axis of Vzz holds 0.77 electrons, and the two across it 0.63 each on average; Al3's p orbital along the axis of Vzz holds 0.74 electrons, and the two across it 0.73 each on average. These counts move charge from anions to cations, so they compare only between sites with like neighbours, and to about 0.03 electron. In our tests an imbalance of under 0.2 electron followed the gradient poorly.", "At Sr, Ga1 and Ga2, a coarser mesh of k-points may change the gradient by up to a quarter, or by 0.04 × 10²¹ V/m² where it is small."]}, "run_times": {"this_property": ["r²SCAN single point with electric field gradients, 2 runs (20 atoms): 15 s (256 k-points) and 23 s (500 k-points) on 16 vCPUs (AMD EPYC).", "r²SCAN single point (20 atoms, 256 k-points): 21 s on 16 vCPUs (AMD EPYC).", "Together these used 16 vCPU-minutes."]}}